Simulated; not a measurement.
{"formula": "Nb5Si2As", "space_group": "I4/mcm", "property": "optical response and colour of a metal", "method": {"name": "r²SCAN", "program": "dft", "known_error": "In our tests on 21 metals, its reflectance near 633 nm missed the measured one by 4 percentage points in the median, but by 19 to 28 in copper, TiN and AuAl₂, and in an earlier test by 38 in VN."}, "notes": ["The spectrum is that of independent particles, without local fields or spin–orbit coupling. The free electrons' damping isn't calculated, but taken as 0.1 eV. The transitions between bands are smeared by 0.1 eV, and their lifetimes, which would smooth peaks and dips, are left out.", "A reflectance is a flat surface's at normal incidence, and the colour is that of its mirror reflection in daylight. They and ε are means over polarisations. The film is free-standing and has that mean ε, and the sunlight is AM1.5G. The sphere is far smaller than the wavelength, and a value for a range is a mean over photon energy.", "The lowest plasmon is taken as the first energy at which ε₁ rises through zero with an ε₂ under 2, or under 5 if that zero is sharp. The strongest peak of energy loss can lie far higher. Over 8 eV ε₁ often grazes zero, so the plasmon can be many eV wide, and another zero could have counted. Its energy hasn't been tested against measurement."], "values": {"unscreened_plasma_energy_of_free_electrons_eV": 4.55, "least_unscreened_plasma_energy_over_polarisations_eV": 4.41, "polarisation_of_plasmon_and_onset": "none, as they are those of the mean ε", "lowest_plasmon_eV": 20.45, "interband_onset_eV": null, "reflectance_percent": {"450 nm": 47, "550 nm": 51, "633 nm": 52, "650 nm": 53}, "permittivity_at_633_nm": {"ε1": -0.49, "ε2": 18}, "interband_ε2": {"0.5 eV": 83, "0.75 eV": 55, "1 eV": 37, "1.25 eV": 27, "1.5 eV": 21, "2 eV": 18, "3 eV": 16, "5 eV": 12}, "plasmonic_quality_−ε1/ε2_at_633_nm": 0.03, "colour_CIELAB": {"L*": 76, "a*": 1, "b*": 3, "C*": 3}, "sunlight_absorbed_by_an_opaque_piece_percent": 40, "daylight_through_a_10_nm_film_percent": 26, "width_of_hyperbolic_range_eV": 0.0, "absorption_of_a_small_sphere_in_water_um2_per_um3": {"400 to 700 nm": 15, "700 to 1350 nm": 5.5}, "mean_interband_ε2_from_800_to_2500_nm": 41}, "structure": {"cell": {"a": 6.603, "c": 11.906}, "sites": [["Nb", "4c", 0, 0, 0], ["Nb", "16l", 0.1647, 0.6647, 0.1476], ["Si", "8h", 0.3704, 0.8704, 0], ["As", "4a", 0, 0, 0.25]], "relaxed_in": "r²SCAN", "starting_structure": "a calculated one from the Alexandria database"}, "ground_state": {"method": "r²SCAN", "program": "dft", "energy_above_hull_meV_per_atom": 3, "magnetic_order": "none"}, "notes_on_the_results": {"notes": ["The free electrons' plasma energy is 4.55 eV (4.4 across c and 4.8 along c). The mean ε₁ first rises through zero at 2.01 eV, but with an ε₂ of 18 that is too damped to count as a plasmon. The lowest zero that is sharp, or has little loss, is the plasmon at 20.45 eV.", "The mean ε₂ of the transitions between bands is already over 1 at 0.3 eV, the lowest energy that is looked at, so no onset is given. A clear window, in which it stays under 1 just above the plasmon, is looked for only where the plasmon lies under 5 eV.", "The absorption of a small sphere of it in water has no strong, clear peak between 0.5 and 5 eV, but rises to 40 μm² per μm³ by 5 eV. The sphere's plasmon needs ε₁ near −3.5 and a small ε₂.", "From 1.96 eV to 2.45 eV, ε₁ is negative for one polarisation and positive for another, and that is the widest of several such stretches. But to count as hyperbolic it has to be larger in size than ε₂ in both, and no such range is 0.05 eV wide. Within that stretch it comes nearest at 2.32 eV, where ε is 1.4 + 17i across c and −0.86 + 16i along c."]}, "run_times": {"this_property": ["r²SCAN single point with independent-particle optics (16 atoms, 245 k-points, 220 bands, k·p interpolation between the k-points): 2.3 min on 4 vCPUs (AMD EPYC)."]}}